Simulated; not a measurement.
{"formula": "Sm3Ir4Sn13", "space_group": "Pm-3n", "property": "electric field gradients and quadrupole couplings", "method": {"name": "r²SCAN", "program": "our DFT code", "known_error": "These runs use's own PAW data, which differ from the ground state's."}, "notes": ["The gradients are for atoms at rest. Vzz is the tensor's principal value of largest size. A coupling is the size of eQVzz/h, for the isotope's tabulated quadrupole moment Q (Stone, IAEA, INDC(NDS)-0833, 2021). A site's number counts its element's sites in the structure's order.", "Spin–orbit coupling is left out, which can move the gradients at and beside Ir and Sn. In our tests it moved some heavy elements' by next to nothing, and Bi's in Bi₂Se₃ by over half.", "In our tests on five metals of lanthanides with 4f in the core, each relaxed in both codes, our DFT code's and VASP's gradients at atoms other than the lanthanide and Pt differed by up to a quarter, and small ones and their asymmetries by more.", "Any hyperfine field from the 4f moments of Sm is left out.", "The remaining notes are on the crystal's structure and ground state.", "Sm is calculated as trivalent, with its 4f electrons held in the core, so their moment and levels are left out. Its PAW file is pslibrary's, regenerated with an added f projector that was set by agreement with VASP.", "The ground state's values with spin–orbit coupling are our DFT code's without it, plus the changes that VASP finds in r²SCAN, since our DFT code can't add it with our PAW files that hold 4f electrons in the core."], "caution": "Some of these results are doubtful; see the notes after them.", "structure": {"cell": {"a": 9.728}, "sites": [["Sm", "6c", 0.25, 0, 0.5], ["Ir", "8e", 0.25, 0.25, 0.25], ["Sn", "2a", 0, 0, 0], ["Sn", "24k", 0, 0.1519, 0.3071]], "relaxed_in": "r²SCAN", "starting_structure": "a calculated one from the Materials Project"}, "values": {"sites": {"Sm": {"Vzz_1e21_V_per_m2": null}, "Ir": {"Vzz_1e21_V_per_m2": 3.36, "asymmetry": 0.0, "Vzz_axis": "along ⟨111⟩", "isotope": "191Ir", "quadrupole_coupling_size_MHz": 66.3, "highest_NQR_line_MHz": 33.1}, "Sn1": {"Vzz_1e21_V_per_m2": 0.0}, "Sn2": {"Vzz_1e21_V_per_m2": 23.1, "asymmetry": 0.67}}}, "ground_state": {"method": "r²SCAN", "program": "our DFT code", "energy_above_hull_meV_per_atom": 0, "magnetic_order_without_4f_moments": "none"}, "notes_on_the_results": {"notes": ["In 10²¹ V/m², Vzz comes out as +11.2 (asymmetry 0.00) at Sm. That isn't given as a value, since the 4f electrons are frozen as a round shell, which leaves out their own gradient.", "Among the atoms of Ir, Vzz lies along 4 different directions.", "By Löwdin's projections in our DFT code, Ir's d orbitals hold 8.20 electrons, and dxy + dx²−y² − (dxz + dyz)/2 − dz² is +0.07, with z along the axis of Vzz. These counts move charge from anions to cations, so they compare only between sites with like neighbours, and to about 0.03 electron. A positive imbalance makes Vzz more positive, but uneven p orbitals, which aren't counted, often outweigh it.", "The gradient at Ir is less sure than the known error says.", "At Sn2, a coarser mesh of k-points may change the gradient by up to a quarter, or by 0.04 × 10²¹ V/m² where it is small."]}, "run_times": {"this_property": ["Our DFT code, r²SCAN single point with electric field gradients (40 atoms, 108 k-points): 1.8 min on 4 vCPUs (Intel Xeon).", "Our DFT code, r²SCAN single point with electric field gradients on a coarser k-mesh as a check (40 atoms, 54 k-points): 2.2 min on 4 vCPUs (Intel Xeon).", "Our DFT code, r²SCAN single point (40 atoms, 5×5×5 k-mesh): 49 s on 16 vCPUs (Intel Xeon).", "Together these used 29 vCPU-minutes."]}}